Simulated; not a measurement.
{"formula": "HfTiRh2Bi2", "space_group": "Pm", "property": "electric field gradients and quadrupole couplings", "method": {"name": "r²SCAN", "program": "dft", "known_error": "In our tests on 74 crystals, 83 quadrupole couplings of various elements lay typically 10% from the measured ones, and within 25% four times in five, though small ones can be far off."}, "notes": ["The gradients are for atoms at rest. Vzz is the tensor's principal value of largest size. A coupling is the size of eQVzz/h, for the isotope's tabulated quadrupole moment Q (Stone, IAEA, INDC(NDS)-0833, 2021, and for Bi arXiv:2503.19488). A site's number counts its element's sites in the structure's order. The gradients are calculated with harder PAW data than usual, which can change the gradients at elements other than Bi by about a tenth.", "Spin–orbit coupling is left out, which can move the gradients at and beside Hf and Bi. In our tests it moved some heavy elements' by next to nothing, and Bi's in Bi₂Se₃ by over half."], "caution": "Some of these results are doubtful; see the notes after them.", "values": {"sites": {"Hf1": {"Vzz_1e21_V_per_m2": 0.78, "asymmetry": 0.51, "isotope": "177Hf", "quadrupole_coupling_size_MHz": 63.3, "highest_NQR_line_MHz": 13.2}, "Hf2": {"Vzz_1e21_V_per_m2": 0.97, "asymmetry": 0.97, "isotope": "177Hf", "quadrupole_coupling_size_MHz": 79.3, "highest_NQR_line_MHz": 15.3}, "Hf3": {"Vzz_1e21_V_per_m2": -1.2, "asymmetry": 0.25, "isotope": "177Hf", "quadrupole_coupling_size_MHz": 98.0, "highest_NQR_line_MHz": 20.9}, "Hf4": {"Vzz_1e21_V_per_m2": -0.82, "asymmetry": 0.98, "isotope": "177Hf", "quadrupole_coupling_size_MHz": 66.7, "highest_NQR_line_MHz": 12.8}, "Ti1": {"Vzz_1e21_V_per_m2": 0.192, "asymmetry": 0.93, "isotope": "49Ti", "quadrupole_coupling_size_MHz": 1.15, "highest_NQR_line_MHz": 0.223}, "Ti2": {"Vzz_1e21_V_per_m2": 0.174, "asymmetry": 0.35, "isotope": "49Ti", "quadrupole_coupling_size_MHz": 1.04, "highest_NQR_line_MHz": 0.22}, "Ti3": {"Vzz_1e21_V_per_m2": -0.25, "asymmetry": 0.5, "isotope": "49Ti", "quadrupole_coupling_size_MHz": 1.47, "highest_NQR_line_MHz": 0.308}, "Ti4": {"Vzz_1e21_V_per_m2": 0.31, "asymmetry": 0.87, "isotope": "49Ti", "quadrupole_coupling_size_MHz": 1.86, "highest_NQR_line_MHz": 0.366}, "Rh1": {"Vzz_1e21_V_per_m2": -0.194, "asymmetry": 0.41}, "Rh2": {"Vzz_1e21_V_per_m2": -1.85, "asymmetry": 0.08}, "Rh3": {"Vzz_1e21_V_per_m2": -2.11, "asymmetry": 0.77}, "Rh4": {"Vzz_1e21_V_per_m2": -1.82, "asymmetry": 0.08}, "Rh5": {"Vzz_1e21_V_per_m2": -2.17, "asymmetry": 0.91}, "Rh6": {"Vzz_1e21_V_per_m2": 2.04, "asymmetry": 0.03}, "Rh7": {"Vzz_1e21_V_per_m2": -2.29, "asymmetry": 0.84}, "Rh8": {"Vzz_1e21_V_per_m2": -1.78, "asymmetry": 0.02}, "Bi1": {"Vzz_1e21_V_per_m2": -5.41, "asymmetry": 0.7, "Vzz_axis": "at 55° to its shortest bond (to Rh)", "isotope": "209Bi", "quadrupole_coupling_size_MHz": 55.2, "highest_NQR_line_MHz": 8.83}, "Bi2": {"Vzz_1e21_V_per_m2": -3.25, "asymmetry": 0.2, "Vzz_axis": "at 28° to its shortest bond (to Rh)", "isotope": "209Bi", "quadrupole_coupling_size_MHz": 33.1, "highest_NQR_line_MHz": 5.5}, "Bi3": {"Vzz_1e21_V_per_m2": -3.12, "asymmetry": 0.67, "Vzz_axis": "at 54° to its shortest bond (to Rh)", "isotope": "209Bi", "quadrupole_coupling_size_MHz": 31.9, "highest_NQR_line_MHz": 5.11}, "Bi4": {"Vzz_1e21_V_per_m2": 2.75, "asymmetry": 0.78, "Vzz_axis": "at 87° to its shortest bond (to Rh)", "isotope": "209Bi", "quadrupole_coupling_size_MHz": 28.0, "highest_NQR_line_MHz": 4.43}, "Bi5": {"Vzz_1e21_V_per_m2": 2.84, "asymmetry": 0.33, "Vzz_axis": "at 53° to its shortest bond (to Rh)", "isotope": "209Bi", "quadrupole_coupling_size_MHz": 29.0, "highest_NQR_line_MHz": 4.79}, "Bi6": {"Vzz_1e21_V_per_m2": -2.9, "asymmetry": 0.41, "Vzz_axis": "towards a neighbouring Rh", "isotope": "209Bi", "quadrupole_coupling_size_MHz": 29.5, "highest_NQR_line_MHz": 4.86}, "Bi7": {"Vzz_1e21_V_per_m2": 5.59, "asymmetry": 0.04, "Vzz_axis": "at 53° to its shortest bond (to Rh)", "isotope": "209Bi", "quadrupole_coupling_size_MHz": 57.0, "highest_NQR_line_MHz": 9.5}, "Bi8": {"Vzz_1e21_V_per_m2": 3.59, "asymmetry": 0.22, "Vzz_axis": "towards a neighbouring Rh", "isotope": "209Bi", "quadrupole_coupling_size_MHz": 36.6, "highest_NQR_line_MHz": 6.08}}}, "structure": {"cell": {"a": 8.918, "b": 4.463, "c": 13.377, "beta": 109.47}, "sites": [["Hf", "1a", 0, 0, 0], ["Hf", "1a", 0.2506, 0, 0.499], ["Hf", "1a", 0.5012, 0, 0.0003], ["Hf", "1b", 0.1246, 0.5, 0.7489], ["Ti", "1a", 0.7486, 0, 0.4974], ["Ti", "1b", 0.3764, 0.5, 0.2503], ["Ti", "1b", 0.6246, 0.5, 0.7473], ["Ti", "1b", 0.8748, 0.5, 0.2498], ["Rh", "1a", 0.1866, 0, 0.8745], ["Rh", "1a", 0.4396, 0, 0.3728], ["Rh", "1a", 0.6879, 0, 0.8722], ["Rh", "1a", 0.9347, 0, 0.3737], ["Rh", "1b", 0.063, 0.5, 0.1281], ["Rh", "1b", 0.3159, 0.5, 0.6241], ["Rh", "1b", 0.566, 0.5, 0.1277], ["Rh", "1b", 0.8088, 0.5, 0.6217], ["Bi", "1a", 0.1257, 0, 0.251], ["Bi", "1a", 0.3782, 0, 0.7493], ["Bi", "1a", 0.6263, 0, 0.2507], ["Bi", "1a", 0.8702, 0, 0.7455], ["Bi", "1b", 0.2518, 0.5, 0.0031], ["Bi", "1b", 0.502, 0.5, 0.4968], ["Bi", "1b", 0.7503, 0.5, 0.999], ["Bi", "1b", 0.9963, 0.5, 0.4975]], "relaxed_in": "r²SCAN", "starting_structure": "a calculated one from the Open Quantum Materials Database"}, "ground_state": {"method": "r²SCAN", "program": "dft", "energy_above_hull_meV_per_atom": 6, "magnetic_order": "none"}, "notes_on_the_results": {"notes": ["By Löwdin's projections, Bi1's p orbital along the axis of Vzz holds 1.22 electrons, and the two across it 1.22 each on average; Bi7's p orbital along the axis of Vzz holds 1.21 electrons, and the two across it 1.21 each on average; Bi8's p orbital along the axis of Vzz holds 1.21 electrons, and the two across it 1.22 each on average. These counts move charge from anions to cations, so they compare only between sites with like neighbours, and to about 0.03 electron. In our tests an imbalance of under 0.2 electron followed the gradient poorly.", "Where the asymmetry is near 1, Vzz's sign and axis say little.", "The remaining notes are on the crystal's structure and ground state.", "Spin–orbit coupling narrows the gap in r²SCAN little, if at all. In our tests on such compounds of Pb, Bi or Po, that gap was typically 20 to 30% narrower than HSE06's, which may itself be too wide."]}, "run_times": {"this_property": ["r²SCAN single point with electric field gradients (24 atoms, 72 k-points, 800 eV cutoff): 2.6 min on 16 vCPUs (AMD EPYC).", "r²SCAN single point (24 atoms, 72 k-points): 75 s on 16 vCPUs (AMD EPYC).", "Together these used 62 vCPU-minutes."]}}